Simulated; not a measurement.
{"formula": "Li2BeSiS4", "space_group": "I-4", "property": "Bader charges", "method": {"name": "r²SCAN, with Bader's analysis of the density", "program": "our DFT code", "known_error": "In our tests on over 100 crystals, our DFT code's and VASP's mean charges of an element differed by 0.01 e in the median, and by about 0.3 e at most, in perchlorates, where our DFT code's match a calculation with all the electrons."}, "notes": ["A Bader charge is not an oxidation state: in a salt it's usually smaller, and in an alloy it also counts how the atoms share the space.", "Our own script averages the atoms' charges, and gives any maximum of the density on a bond between two like atoms of a non-metal or metalloid to those atoms.", "The remaining notes are on the crystal's structure and ground state.", "The gap in r²SCAN is typically 20 to 30% too narrow, by our tests."], "values": {"mean_charges_e": {"Li": 0.89, "Be": 1.68, "Si": 2.71, "S": -1.54}, "mean_basin_volumes_Å3": {"Li": 3.7, "Be": 2.0, "Si": 5.7, "S": 31.8}}, "structure": {"cell": {"a": 5.488, "c": 9.454}, "sites": [["Li", "2a", 0, 0, 0], ["Li", "2c", 0, 0.5, 0.25], ["Be", "2b", 0, 0, 0.5], ["Si", "2d", 0, 0.5, 0.75], ["S", "8g", 0.2033, 0.2516, 0.6226]], "relaxed_in": "r²SCAN", "starting_structure": "a calculated one from the Alexandria database"}, "ground_state": {"method": "r²SCAN", "program": "our DFT code", "energy_above_hull_meV_per_atom": 0, "magnetic_order": "none"}, "run_times": {"this_property": ["Our DFT code, r²SCAN single point with Bader charges (8 atoms, 245 k-points): 9 s on 4 vCPUs (AMD EPYC)."]}}